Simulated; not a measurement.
{"formula": "CsPt2Se3", "space_group": "R-3m", "property": "electric field gradients and quadrupole couplings", "method": {"name": "r²SCAN+rVV10", "program": "dft", "known_error": "In our tests on 74 crystals, 83 quadrupole couplings of various elements lay typically 10% from the measured ones, and within 25% four times in five, though small ones can be far off."}, "notes": ["The gradients are for atoms at rest. Vzz is the tensor's principal value of largest size. A coupling is the size of eQVzz/h, for the isotope's tabulated quadrupole moment Q (Stone, IAEA, INDC(NDS)-0833, 2021). A site's number counts its element's sites in the structure's order.", "Spin–orbit coupling is left out, which can move the gradients at and beside Pt. In our tests it moved some heavy elements' by next to nothing, and Bi's in Bi₂Se₃ by over half.", "The remaining notes are on the crystal's structure and ground state.", "The gap in r²SCAN+rVV10 is typically 20 to 30% too narrow, by our tests.", "With spin–orbit coupling a gap in r²SCAN+rVV10 is usually too narrow, so it needn't be nearer the real one than the gap without."], "caution": "Some of these results are doubtful; see the notes after them.", "structure": {"cell": {"a": 7.399, "c": 21.166}, "sites": [["Cs", "6c", 0, 0, 0.1995], ["Pt", "3a", 0, 0, 0], ["Pt", "9e", 0.5, 0, 0], ["Se", "18h", 0.1624, 0.8376, 0.6075]], "relaxed_in": "r²SCAN+rVV10", "starting_structure": "a calculated one from the Materials Project"}, "values": {"sites": {"Cs": {"Vzz_1e21_V_per_m2": -7.68, "asymmetry": 0.0, "Vzz_axis": "along c", "isotope": "133Cs", "quadrupole_coupling_size_MHz": 0.637, "highest_NQR_line_MHz": 0.137}, "Pt1": {"Vzz_1e21_V_per_m2": null}, "Pt2": {"Vzz_1e21_V_per_m2": null}, "Se": {"Vzz_1e21_V_per_m2": -11.2, "asymmetry": 0.45}}}, "ground_state": {"method": "r²SCAN+rVV10", "program": "dft", "energy_above_hull_meV_per_atom": 0, "magnetic_order": "none"}, "notes_on_the_results": {"notes": ["In 10²¹ V/m², Vzz comes out as +9.46 (asymmetry 0.00) at Pt1 and +13.3 (asymmetry 0.50) at Pt2. That isn't given as a value, since it's what is left of large parts that cancel, on which our codes have disagreed."]}, "run_times": {"this_property": ["r²SCAN+rVV10 single point with electric field gradients (12 atoms, 5×5×5 k-mesh): 24 s on 4 vCPUs (AMD EPYC)."]}}